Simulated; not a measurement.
{"formula": "Ca3MoN4", "space_group": "Pnma", "property": "electric field gradients and quadrupole couplings", "method": {"name": "r²SCAN", "program": "dft", "known_error": "In our tests on 74 crystals, 83 quadrupole couplings of various elements lay typically 10% from the measured ones, and within 25% four times in five, though small ones can be far off."}, "notes": ["The gradients are for atoms at rest. Vzz is the tensor's principal value of largest size. A coupling is the size of eQVzz/h, for the isotope's tabulated quadrupole moment Q (Stone, IAEA, INDC(NDS)-0833, 2021). A site's number counts its element's sites in the structure's order.", "The remaining notes are on the crystal's structure and ground state.", "The gap in r²SCAN is typically 20 to 30% too narrow, by our tests."], "caution": "The crystal's structure or ground state is in some doubt; see the notes after the results.", "values": {"sites": {"Ca1": {"Vzz_1e21_V_per_m2": 4.3, "asymmetry": 0.0, "isotope": "43Ca", "quadrupole_coupling_size_MHz": 4.24, "highest_NQR_line_MHz": 0.909}, "Ca2": {"Vzz_1e21_V_per_m2": -3.4, "asymmetry": 0.56, "isotope": "43Ca", "quadrupole_coupling_size_MHz": 3.36, "highest_NQR_line_MHz": 0.696}, "Mo": {"Vzz_1e21_V_per_m2": -3.03, "asymmetry": 0.44, "isotope": "95Mo", "quadrupole_coupling_size_MHz": 1.61, "highest_NQR_line_MHz": 0.467}, "N1": {"Vzz_1e21_V_per_m2": -1.65, "asymmetry": 0.5, "Vzz_axis": "towards a neighbouring Mo", "isotope": "14N", "quadrupole_coupling_size_MHz": 0.815, "highest_NQR_line_MHz": 0.714}, "N2": {"Vzz_1e21_V_per_m2": -1.03, "asymmetry": 0.57, "Vzz_axis": "towards a neighbouring Mo", "isotope": "14N", "quadrupole_coupling_size_MHz": 0.509, "highest_NQR_line_MHz": 0.454}, "N3": {"Vzz_1e21_V_per_m2": 1.35, "asymmetry": 0.72, "Vzz_axis": "at 80° to its shortest bond (to Mo)", "isotope": "14N", "quadrupole_coupling_size_MHz": 0.668, "highest_NQR_line_MHz": 0.621}}}, "structure": {"cell": {"a": 6.286, "b": 7.887, "c": 9.272}, "sites": [["Ca", "4c", 0.1736, 0.25, -0.0681], ["Ca", "8d", 0.1374, 0.4774, 0.2062], ["Mo", "4c", 0.1485, 0.25, 0.4843], ["N", "4c", 0.0663, 0.25, 0.6828], ["N", "4c", 0.4124, 0.25, 0.1383], ["N", "8d", 0.1896, 0.5613, 0.9417]], "relaxed_in": "r²SCAN", "starting_structure": "a guess, made by putting other elements into a known structure and scaling its cell"}, "ground_state": {"method": "r²SCAN", "program": "dft", "energy_above_hull_meV_per_atom": 68, "magnetic_order": "none"}, "notes_on_the_results": {"notes": ["By Löwdin's projections, N1's p orbital along the axis of Vzz holds 1.41 electrons, and the two across it 1.42 each on average; N2's p orbital along the axis of Vzz holds 1.38 electrons, and the two across it 1.41 each on average; N3's p orbital along the axis of Vzz holds 1.39 electrons, and the two across it 1.40 each on average. These counts move charge from anions to cations, so they compare only between sites with like neighbours, and to about 0.03 electron. In our tests an imbalance of under 0.2 electron followed the gradient poorly.", "The remaining notes are on the crystal's structure and ground state.", "The crystal's relaxation moved far from the starting structure.", "The crystal lies 68 meV per atom above another structure of this formula, one from OQMD in space group Pmn2_1."]}, "run_times": {"this_property": ["r²SCAN single point with electric field gradients (32 atoms, 80 k-points): 16 s on 16 vCPUs (Intel Xeon).", "r²SCAN single point (32 atoms, 80 k-points): 23 s on 16 vCPUs (Intel Xeon).", "Together these used 10 vCPU-minutes."]}}